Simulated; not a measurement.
{"formula": "TiSnO3", "space_group": "R-3", "property": "lattice thermal conductivity", "of": {"temperature_K": 300}, "method": {"name": "the phonons' Boltzmann equation with three-phonon, four-phonon and isotope scattering, and wave-like tunnelling between branches, on forces from r²SCAN+rVV10", "program": "The DFT code, phono3py 4.13 and FourPhonon 1.3, with our own scripts for the force constants", "known_error": "In our test of r²SCAN+rVV10 near 300 K on 14 crystals of layers or chains, and none of molecules, it was typically a factor of 1.4 from the measured value, and mostly too high."}, "notes": ["The crystal is taken as perfectly ordered, and any mixing of its elements on one kind of site, as in a solid solution, would usually lower the conductivity, and greatly if their masses differ widely.", "The conductivity is a mean over directions, for the perfect lattice as it is at 0 K, whether or not that survives to this temperature.", "The force constants were fitted to the forces in 142 randomly displaced supercells, with Born charges found by perturbation theory with r²SCAN.", "The strongest bonds set the cubic forces' share, which says little of a loosely held atom.", "The carriers' medians are weighted by the heat that each mode carries, and that of the free path needn't be the product of the other two. These medians follow whichever modes still carry the heat, so more scattering can raise them.", "Branches are counted from the lowest at each wavevector.", "The phonons' mesh has 1,089 wavevectors, and a listed mode's share of the heat is that of all its equivalent wavevectors together. The modes nearest Γ also stand for the longer waves that the mesh misses, so their shares, and those of the lowest frequencies, depend on the mesh.", "Tunnelling between branches is in the conductivity, and is left out of the shares of the heat and of the medians.", "The grains' walls are taken to scatter every phonon.", "Wavevectors q are in the reciprocal axes of the conventional cell.", "The values leave out spin–orbit coupling.", "The remaining notes are on the crystal's structure and ground state.", "The gap in r²SCAN+rVV10 is typically 20 to 30% too narrow, by our tests."], "caution": "Some of these results are doubtful; see the notes after them.", "structure": {"cell": {"a": 5.061, "c": 20.541}, "sites": [["Ti", "6c", 0, 0, 0.1701], ["Sn", "6c", 0, 0, 0.393], ["O", "18f", 0.0012, 0.3554, 0.5519]], "relaxed_in": "r²SCAN+rVV10", "starting_structure": "a calculated one from the Materials Project"}, "values": {"conductivity_W_per_m_K": 11, "conductivity_by_axis_W_per_m_K": null, "isotopically_pure_conductivity_W_per_m_K": 11, "conductivity_in_100_nm_grains_W_per_m_K": 4.7, "frequency_below_which_heat_is_carried_in_100_nm_grains_cm-1": {"50%": 55, "90%": 245}, "percent_of_heat_by_the_lowest_three_branches_in_100_nm_grains": 79, "lattice_thermal_diffusivity_mm2_per_s": 5.0, "isochoric_heat_capacity_MJ_per_m3_K": 2.12, "heat_carriers": {"median_free_path_nm": 150, "median_speed_km_per_s": 3.0, "median_lifetime_ps": 46, "percent_of_heat_capacity_that_carries_half_the_heat": 0.55}, "frequency_below_which_heat_is_carried_cm-1": {"50%": 44, "90%": 99}, "percent_of_heat_by_frequency_cm-1": {"0 to 25": 16, "25 to 50": 55, "50 to 75": 13, "75 to 100": 6, "100 to 125": 1, "125 to 150": 1, "150 to 175": 1, "175 to 200": 1, "200 to 225": 0, "225 to 250": 1, "over 250": 4}, "percent_of_heat_by_branch": {"1": 24, "2": 26, "3": 40, "4": 0, "5": 0, "6": 0, "7 to 30": 8}, "modes_that_carry_the_most_heat": [{"branch": 3, "at": "q = (1/11, 0, 0)", "equivalent_wavevectors": 6, "frequency_cm-1": 43, "speed_km_per_s": 5.9, "lifetime_ps": 66, "percent_of_heat": 7.0}, {"branch": 3, "at": "q = (1/11, 0, 1/3)", "equivalent_wavevectors": 6, "frequency_cm-1": 44, "speed_km_per_s": 5.7, "lifetime_ps": 64, "percent_of_heat": 5.2}, {"branch": 3, "at": "q = (0, 1/11, 1/3)", "equivalent_wavevectors": 6, "frequency_cm-1": 43, "speed_km_per_s": 5.7, "lifetime_ps": 56, "percent_of_heat": 4.4}, {"branch": 2, "at": "q = (1/11, 0, 0)", "equivalent_wavevectors": 6, "frequency_cm-1": 25, "speed_km_per_s": 3.5, "lifetime_ps": 94, "percent_of_heat": 3.6}, {"branch": 3, "at": "q = (0, 0, 1/3)", "equivalent_wavevectors": 2, "frequency_cm-1": 12, "speed_km_per_s": 2.2, "lifetime_ps": 720, "percent_of_heat": 2.9}, {"branch": 2, "at": "q = (0, 1/11, 1/3)", "equivalent_wavevectors": 6, "frequency_cm-1": 27, "speed_km_per_s": 3.4, "lifetime_ps": 92, "percent_of_heat": 2.7}, {"branch": 1, "at": "q = (1/11, 0, 0)", "equivalent_wavevectors": 6, "frequency_cm-1": 12, "speed_km_per_s": 1.8, "lifetime_ps": 250, "percent_of_heat": 2.6}, {"branch": 3, "at": "q = (1/11, 0, 2/3)", "equivalent_wavevectors": 6, "frequency_cm-1": 46, "speed_km_per_s": 5.2, "lifetime_ps": 46, "percent_of_heat": 2.5}], "heat_capacity_weighted_anharmonic_linewidth_percent_of_frequency": 3.2, "cubic_forces_at_classical_thermal_displacements_percent_of_harmonic": 16, "four_phonon_percent_of_heat_carrying_phonons_scattering": 6, "tunnelling_percent_of_conductivity": 3}, "ground_state": {"method": "r²SCAN+rVV10", "program": "dft", "energy_above_hull_meV_per_atom": 27, "magnetic_order": "none"}, "notes_on_the_results": {"notes": ["The values by direction aren't settled, since the mesh of phonons is too coarse for them.", "The conductivity would be 9% higher without four-phonon scattering, and 6% lower in the relaxation-time approximation.", "Our own correction for the longest sound waves, which phono3py's mesh samples poorly, gives 14% of the conductivity.", "Tunnelling isn't calculated again for the mean values without four-phonon scattering, with one isotope of each element and in grains, but is held at 0.33 W/(m K).", "By the fitted force constants, the lowest optical mode at Γ is 101 cm⁻¹, moving the atoms mostly along c, with 99% of its kinetic energy on Ti; and the lowest mode of the waves that double the cell, at q = (0, 0, 3/2), is 28 cm⁻¹, moving the atoms mostly perpendicular to c, with 54% of its kinetic energy on Sn, 23% on Ti and 22% on O. Under 40 cm⁻¹ the fit can be off by tens of cm⁻¹, and can hide a weak instability.", "A separate calculation of its harmonic spectrum, by frozen waves, found no imaginary mode at its own wavevectors."]}, "run_times": {"this_property": ["Drawing of randomly displaced supercells: 3 s on 4 vCPUs (AMD EPYC).", "r²SCAN+rVV10 single point, 128 runs: from 7 s (40 atoms, 2×2×2 k-mesh) to 32 s (50 atoms, 3×3×3 k-mesh) on 16 vCPUs, summing to 27 min.", "r²SCAN+rVV10 single point, 18 runs (30 atoms, 12 k-points): 16 to 30 s each on 4 vCPUs, summing to 6.1 min.", "r²SCAN DFPT permittivity and Born charges with their ground state (10 atoms, 108 k-points, further k-points of its own for the field's response): 14 s on 16 vCPUs (AMD EPYC).", "phono3py and FourPhonon, phonon Boltzmann transport with three-phonon scattering and randomly sampled four-phonon processes, after a fit of force constants to given forces (10 atoms, 1,089 three-phonon q-points): 7.5 min on 16 vCPUs (AMD EPYC).", "Together these used 9.6 vCPU-hours."]}}